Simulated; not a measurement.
{"formula": "Pt3In0.25Zn0.75", "space_group": "Pm-3m", "property": "random alloy", "of": {"alloy": "Pt3In1-xZnx", "x": 0.75}, "method": {"name": "r²SCAN on a special quasirandom cell of 64 atoms, at 0 K and without the entropy of mixing", "program": "The DFT code, and icet 4.0 for the arrangement", "known_error": "We have no test on such alloys, and in our tests on eight alloys of two metals, the mixing energy missed the measured or fitted one by 17 meV per atom on average, and by 48 in Cu–Au."}, "notes": ["Neither end member was found to have moments, and the cell was calculated without spin.", "The cell holds only 4 In atoms, so it is a rough stand-in for a random alloy.", "The distances are means over each shared site's 12 nearest atoms.", "The formation energy is relative to fcc Pt, hcp Zn and tetragonal In.", "Our list of phases has no other structure of this formula, so none was compared."], "values": {"mixing_energy_meV_per_atom": 7.4, "interaction_parameter_eV_per_shared_site": 0.158, "formation_energy_eV_per_atom": -0.374, "density_g_per_cm3": 18.18, "volume_Å3_per_atom": 15.14, "volume_above_vegards_law_percent": 0.2, "mean_nearest_neighbour_distances_Å": {"Pt–In": 2.81, "Pt–Zn": 2.76}}, "structure": {"cell": {"a": 3.927}, "sites": [["Pt", "3c", 0, 0.5, 0.5], [{"In": 0.25, "Zn": 0.75}, "1a", 0, 0, 0]], "relaxed_in": "r²SCAN", "starting_structure": "one between the relaxed Pt3In and Pt3Zn, both begun in the structure of Pt3In, which is a measured one from the Crystallography Open Database"}, "ground_state": {"method": "r²SCAN", "program": "dft", "energy_above_hull_meV_per_atom": 7}, "notes_on_the_results": {"notes": ["The mixing energy takes the end members on the cell's own k-points, and would be 7.3 meV per atom with them on their usual meshes. In our tests on small cells of metals, the k-points left errors of up to 4 meV per atom in the mixing energy.", "The structure is the supercell's average, in Pt3In's symmetry, and the atoms lie up to 0.08 Å from its sites. A learned potential took the relaxation's first steps, and DFT finished it."]}, "run_times": {"this_property": ["r²SCAN single point, 23 runs: from 2 s (4 atoms, 9×9×9 k-mesh, light settings) to 55 s (8 atoms, 216 k-points, spin-polarised, light settings) on 4 vCPUs, summing to 5.6 min.", "r²SCAN single point (64 atoms, 5×5×5 k-mesh): 42 min on 16 vCPUs (AMD EPYC).", "r²SCAN relaxation, 4 runs (4 atoms, 4 steps): from 5 s (686 k-points) to 48 s (3,456 k-points) on 4 vCPUs (AMD EPYC), summing to 80 s.", "r²SCAN relaxation (64 atoms, 60 k-points, 4 steps): 27 min on 16 vCPUs (AMD EPYC).", "r²SCAN single point with band energies, 2 runs (4 atoms, 686 k-points, bands at 140 k-points): 7 to 8 s each on 4 vCPUs (Intel Xeon).", "r²SCAN single point with density of states (4 atoms, 2,000 k-points): 11 s on 4 vCPUs (Intel Xeon).", "r²SCAN+SOC single point with density of states (4 atoms, 2,000 k-points): 18 s on 16 vCPUs (Intel Xeon).", "The learned potential PET-MAD, first guess at the structure, which DFT may not use (4 atoms): 9 s on 4 vCPUs (Intel Xeon).", "The learned potential PET-MAD, relaxations of the shaken end members, with the choice of their supercell (64 atoms): 29 s on 4 vCPUs (Intel Xeon).", "icet and the learned potential PET-MAD, search for a special quasirandom structure, and its relaxation to start DFT from (64 atoms): 21 s on 4 vCPUs (Intel Xeon).", "Together these used 19 vCPU-hours.", "Of these, the runs added for a random alloy's supercell (methods run: r²SCAN, a learned potential) used 19 vCPU-hours.", "A calculation may also rest on runs that weren't added for it.", "Its runs, timed or not, include those on its pure end members."]}}